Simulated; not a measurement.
{"formula": "SrPt4P6", "space_group": "C2/c", "property": "Seebeck coefficient against doping and temperature", "of": {"carriers": "holes"}, "method": {"name": "Boltzmann equation at a constant relaxation time, on HSE06's bands with spin–orbit coupling, as our own script fitted them to its levels and r²SCAN's", "program": "The DFT code and BoltzTraP2 26.3.1", "known_error": "In our tests on 16 doped crystals with gaps under 1 eV in r²SCAN, it missed 66 measured coefficients by 20 μV/K in the median, and nine in ten by under 70. Our checks add no k-points between the lines that a note describes, so a value can occasionally be off by several times what they show, above all where many bands cross near an edge, as in a supercell."}, "notes": ["Each mass is that of one parabolic band with as many holes and the same conductivity or Seebeck coefficient. Those are of the holes alone, and count the undoped crystal's own among them.", "The values without an axis are for grains of all orientations side by side. In so low a symmetry the axes are the conductivity's principal ones, which are found anew at each doping and temperature.", "While one sign of carrier conducts, the coefficient depends on how the relaxation time changes with energy, and not on its length. The second set of values has scattering in proportion to the density of states, which in doped crystals missed measurements by more, nearly always falling short, and sometimes had the wrong sign.", "The highest power factor is sought among the dopings of 10¹⁷ to 10²¹ per cm³ that give the coefficient the carriers' own sign, and leave the Fermi level within 0.5 eV of the gap.", "Doping only moves the Fermi level in the static crystal's bands, which is crude at 10²¹ per cm³. Phonon drag and polarons are left out, and whether the crystal can be so doped or so heated isn't calculated."], "caution": "Some of these results are doubtful; see the notes after them.", "values": {"net_doping_per_cm3": [1e+18, 1e+19, 1e+20, 1e+21], "seebeck_coefficient_microvolt_per_K": {"300 K": [562, 364, 176, 45], "600 K": [647, 450, 256, 89], "900 K": [265, 490, 303, 124]}, "seebeck_coefficient_with_scattering_by_density_of_states_microvolt_per_K": {"300 K": [502, 306, 123, 28], "600 K": [582, 391, 199, 54], "900 K": [-227, 399, 249, 80]}, "seebeck_coefficient_by_axis_microvolt_per_K": {"best conducting": {"300 K": [548, 351, 165, 46], "600 K": [632, 435, 240, 88], "900 K": [373, 495, 305, 120]}, "second": {"300 K": [576, 378, 186, 35], "600 K": [655, 457, 262, 76], "900 K": [305, 477, 288, 112]}, "third": {"300 K": [570, 373, 185, 63], "600 K": [665, 470, 277, 111], "900 K": [79, 502, 329, 146]}}, "conductivity_over_relaxation_time_1e18_per_ohm_m_s": {"300 K": [0.053, 0.53, 5.3, 39], "600 K": [0.047, 0.47, 4.6, 36], "900 K": [0.076, 0.41, 4.0, 33]}, "conductivity_over_relaxation_time_by_axis_1e18_per_ohm_m_s": {"best conducting": {"300 K": [0.074, 0.74, 7.1, 49], "600 K": [0.059, 0.59, 5.7, 45], "900 K": [0.083, 0.49, 4.8, 40]}, "second": {"300 K": [0.057, 0.58, 6.1, 42], "600 K": [0.056, 0.56, 5.5, 38], "900 K": [0.08, 0.47, 4.5, 34]}, "third": {"300 K": [0.026, 0.26, 2.7, 25], "600 K": [0.026, 0.26, 2.6, 25], "900 K": [0.065, 0.26, 2.5, 24]}}, "undoped_seebeck_coefficient_microvolt_per_K": {"600 K": -177, "900 K": -139}, "undoped_seebeck_coefficient_with_scattering_by_density_of_states_microvolt_per_K": {"600 K": -620, "900 K": -426}, "undoped_seebeck_coefficient_by_axis_microvolt_per_K": {"best conducting": {"600 K": -450, "900 K": -332}, "second": {"600 K": -10, "900 K": -6}, "third": {"600 K": 28, "900 K": -11}}, "undoped_conductivity_over_relaxation_time_1e18_per_ohm_m_s": {"600 K": 0.0027, "900 K": 0.073}, "undoped_conductivity_over_relaxation_time_by_axis_1e18_per_ohm_m_s": {"best conducting": {"600 K": 0.0033, "900 K": 0.088}, "second": {"600 K": 0.0026, "900 K": 0.069}, "third": {"600 K": 0.0023, "900 K": 0.061}}, "undoped_carriers_of_each_sign_per_cm3": {"600 K": 2.1e+16, "900 K": 6.4e+17}, "fermi_level_below_the_valence_band_top_eV": {"300 K": [-0.1, -0.04, 0.04, 0.19], "600 K": [-0.26, -0.14, -0.01, 0.17], "900 K": [-0.43, -0.27, -0.08, 0.15]}, "conductivity_mass_in_electron_masses": {"300 K": [0.54, 0.53, 0.53, 0.73], "600 K": [0.6, 0.6, 0.61, 0.79], "900 K": [0.7, 0.7, 0.71, 0.86]}, "seebeck_mass_in_electron_masses": {"300 K": [1.7, 1.7, 1.7, 1.5], "600 K": [1.7, 1.7, 1.7, 1.6], "900 K": [1.6, 1.6, 1.6, 1.6]}, "highest_power_factor_over_relaxation_time_1e10_W_per_m_K2_s": {"300 K": 17, "600 K": 37, "900 K": 54}, "doping_at_that_power_factor_per_cm3": {"300 K": 2e+20, "600 K": 3e+20, "900 K": 5e+20}, "seebeck_coefficient_at_that_power_factor_microvolt_per_K": {"300 K": 144, "600 K": 163, "900 K": 170}, "gap_of_these_bands_eV": 0.84}, "structure": {"cell": {"a": 8.299, "b": 8.016, "c": 11.497, "beta": 90.66}, "sites": [["Sr", "4e", 0, 0.0994, 0.25], ["Pt", "4a", 0, 0, 0], ["Pt", "4b", 0, 0.5, 0], ["Pt", "8f", 0.2148, 0.2076, 0.7502], ["P", "8f", 0.1094, 0.4794, 0.6947], ["P", "8f", 0.1376, 0.2461, 0.9488], ["P", "8f", 0.2493, 0.365, 0.447]], "relaxed_in": "r²SCAN", "starting_structure": "a calculated one from the Materials Project"}, "ground_state": {"method": "r²SCAN", "program": "dft", "energy_above_hull_meV_per_atom": 0, "magnetic_order": "none"}, "notes_on_the_results": {"notes": ["The bands are r²SCAN's, corrected by a fit to HSE06's own levels at 35 k-points. Near the edges the fit misses a point that is left out of it by about 7 meV, on average.", "The bands have a gap of 0.84 eV, against a gap of 0.58 eV in r²SCAN with spin–orbit coupling. HSE06 was made self-consistent on a thin k-mesh, which can widen a narrow gap by about 0.05 eV.", "Within 0.3 eV of their top, the valence bands have maxima at a point near k = (0.79, 0.01, 0.08) (2 valleys), at a point near k = (0.39, 0.39, −0.08) (4 valleys, 0.02 eV lower), at a point near k = (0.49, 0.49, −0.11) (4 valleys, 0.27 eV lower) and at the zone-boundary point k = (1, 0, 0) (one valley, 0.29 eV lower). Here k is in the reciprocal axes of the conventional cell. Valleys with a barrier of under 15 meV between them count as one. Where two bands cross, the interpolation can make the crossing look like a valley.", "The sums count the calculated bands' states within 1.2 eV of the band edges, with BoltzTraP2's limit on the Fermi function's argument (fd._FD_XMAX) set to 60. For the second set, our script finds the mean squared velocity at each energy in bins of 0.005 meV, on up to eight randomly shifted k-meshes.", "BoltzTraP2 interpolated the bands from 2,220 k-points that symmetry leaves distinct, and misses further points near the edges by about 1 meV. The crystal's lattice planes lie up to 11.5 Å apart, so each k-point near a band edge was put on a line of 16 across the zone, at right angles to those planes. As a check, the sums were repeated with lines of half as many, and with a Fourier series that is smoother from one line to the next, each time with other random shifts. That changes the given tables of Seebeck coefficients and conductivities by 2% or less, with a coefficient's size taken as at least 86 μV/K and at most 500.", "The undoped crystal's own electrons and holes change the coefficient by 10 μV/K or more up to 10¹⁹ per cm³ at 900 K, and the second set's often at heavier doping and lower temperature too. Those values hang on the gap, and on giving electrons and holes the same relaxation time.", "The undoped values hang on the gap, and the coefficient above all on the assumption that electrons and holes have the same relaxation time. At 600 K they hold only for a perfect crystal, since a real one's defects can outnumber so few carriers. At 300 K so few carriers cross the gap that they aren't given.", "The remaining notes are on the crystal's structure and ground state.", "At its size, the gap in r²SCAN is typically 20 to 40% too narrow, by our tests, and can be under half the real one."]}, "run_times": {"this_property": ["r²SCAN+SOC single point with band energies, 12 runs (22 atoms, 50 k-points): from 23 s (bands at 5 k-points) to 69 s (bands at 65 k-points) on 16 vCPUs (AMD EPYC), summing to 10 min.", "Gaussian-process model of a hybrid's correction to the bands, 3 runs: 2 s each on 4 vCPUs (AMD EPYC), summing to 6 s.", "HSE06+SOC single point with band energies, 3 runs (22 atoms, 8 k-points, light settings): from 92 s to 99 s (both of those: bands at 9 k-points) on 32 vCPUs (AMD EPYC), summing to 4.8 min.", "r²SCAN+SOC single point with band energies, 25 runs (22 atoms, 50 k-points): from 70 s to 9.0 min (both of those: bands at 70 k-points) on 16 vCPUs (Intel Xeon), summing to 80 min.", "BoltzTraP2, band interpolation and Boltzmann transport, 3 runs (22 atoms, 11 bands): from 43 s (1,179 irreducible k-points) to 83 s (2,220 irreducible k-points) on 4 vCPUs (AMD EPYC), summing to 2.9 min.", "BoltzTraP2, band interpolation and search for valleys (22 atoms, 11 bands, 480 irreducible k-points): 16 s on 4 vCPUs (AMD EPYC).", "Together these used 27 vCPU-hours."]}}